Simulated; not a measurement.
{"series": "Capture at the levels of C_Si–Ge_Si in α-quartz SiO₂", "what_changes": "the charge", "about": "These values are gathered from the members' own records, and the series may have further members that aren't given here. A pair of members is compared in the methods that have both. The methods disagree on it if two put it in opposite orders, each by more than any stated margin, and it's otherwise too close to tell if one is within that margin. Signs are counted likewise. A percentage is null where the mean size is within the margin. Agreement between methods doesn't show that they're right.", "quantities": [{"quantity": "the level above the valence band, in eV", "methods_and_checks": ["DFT, in supercells of 120 to 224 sites, with the screened hybrid HSE06, r²SCAN with 1/ε∞ of exact exchange (DD-r²SCAN), the middle-range hybrid HISS and plain r²SCAN. Each has its own band edges and its own curves, along the line between the two charges' minima. A small v is a vacancy. HSE06's levels passed their lab check, missing 55 measured ones, mostly in Si, Ge and GaN, by 0.13 eV on average (10% of the gap), while HISS's and r²SCAN's failed it. HSE06's differences within a host missed by 0.14 eV, nearly their own mean size, its only three in oxides were about 0.4 eV too shallow, and no gate oxide or silicon nitride was checked."], "members": [{"member": "(+1/0)", "note": "Its own record has further notes.", "HSE06": 0.79, "DD-r²SCAN": 2.62, "HISS": 1.42, "r²SCAN": 0.04}, {"member": "(0/-1)", "note": "-1 is never the stable charge. Its own record has further notes.", "HSE06": 6.73, "DD-r²SCAN": 8.66, "HISS": 7.69, "r²SCAN": 5.68}, {"member": "(-1/-2)", "note": "-1 is never the stable charge. Its own record has further notes."}]}, {"quantity": "the mean of the two charges' relaxation energies, in eV", "methods_and_checks": ["DFT, in supercells of 120 to 224 sites, with the screened hybrid HSE06, r²SCAN with 1/ε∞ of exact exchange (DD-r²SCAN), the middle-range hybrid HISS and plain r²SCAN. Each has its own band edges and its own curves, along the line between the two charges' minima. A small v is a vacancy. These missed their lab check: 20 in HSE06, mostly in GaN, were too large by 0.17 eV on average (53% of their mean), as an offset and not a factor, though changes within a host were good to 28%."], "members": [{"member": "(+1/0)", "note": "Its own record has further notes. HSE06's, HISS's and r²SCAN's rest on an extended curve.", "HSE06": 2.53, "DD-r²SCAN": 2.79, "HISS": 2.91}, {"member": "(0/-1)", "note": "-1 is never the stable charge. Its own record has further notes. HSE06's, DD-r²SCAN's, HISS's and r²SCAN's rest on an extended curve."}, {"member": "(-1/-2)", "note": "-1 is never the stable charge. Its own record has further notes."}]}, {"quantity": "the classical barrier to capturing an electron, in eV, where the level is in the gap and the curves give one under 2.5", "methods_and_checks": ["DFT, in supercells of 120 to 224 sites, with the screened hybrid HSE06, r²SCAN with 1/ε∞ of exact exchange (DD-r²SCAN), the middle-range hybrid HISS and plain r²SCAN. Each has its own band edges and its own curves, along the line between the two charges' minima. A small v is a vacancy. These missed their lab check: half of 16 in HSE06 were 0.12 to 2.3 eV where the measured activation energy is under 0.09, so a high one doesn't show that the real capture is slow."], "members": [{"member": "(+1/0)", "note": "Its own record has further notes. HSE06's is not found, as the level stops moving."}, {"member": "(0/-1)", "note": "-1 is never the stable charge. Its own record has further notes. HSE06's, DD-r²SCAN's, HISS's and r²SCAN's rest on an extended curve."}, {"member": "(-1/-2)", "note": "-1 is never the stable charge. Its own record has further notes."}]}, {"quantity": "the classical barrier to capturing a hole, in eV, where the level is in the gap and the curves give one under 2.5", "methods_and_checks": ["DFT, in supercells of 120 to 224 sites, with the screened hybrid HSE06, r²SCAN with 1/ε∞ of exact exchange (DD-r²SCAN), the middle-range hybrid HISS and plain r²SCAN. Each has its own band edges and its own curves, along the line between the two charges' minima. A small v is a vacancy. These missed their lab check: half of 16 in HSE06 were 0.12 to 2.3 eV where the measured activation energy is under 0.09, so a high one doesn't show that the real capture is slow."], "members": [{"member": "(+1/0)", "note": "Its own record has further notes. HSE06's, DD-r²SCAN's, HISS's and r²SCAN's rest on an extended curve.", "DD-r²SCAN": 0.0}, {"member": "(0/-1)", "note": "-1 is never the stable charge. Its own record has further notes. HSE06's is over 2.5."}, {"member": "(-1/-2)", "note": "-1 is never the stable charge. Its own record has further notes. HSE06's is over 2.5."}]}]}